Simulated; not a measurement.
{"formula": "Cs2NaPuCl6", "space_group": "Fm-3m", "property": "relaxed structure and formation energy", "method": {"name": "r²SCAN+U (U = 1 eV on Pu)", "program": "dft", "known_error": "On 18 oxides and halides of Np and Pu in our tests, each left out of the fit of its elements' energies, it missed measured formation enthalpies by 0.04 eV per atom on average, but, partly against estimated enthalpies, it put some halides 0.05 to 0.27 too low."}, "notes": ["A learned potential took the relaxation's first steps, and DFT finished it. No distortion of lower symmetry was looked for, except any that an order of spins or orbitals brings, so the crystal may be unstable against one.", "The values with spin–orbit coupling rest on a further run, with no atom moved and the spins started along c. All the others leave it out.", "The hull is built from a list of measured and predicted phases of these elements, in the same method. Most of those were relaxed by a learned potential and then loosely by DFT, which in a few left the potential's cell as it was.", "The energies of the metals with a U, and of O₂, F₂ and Cl₂, each have a shift that is fitted to measured formation enthalpies.", "The density takes Pu's mass number as 244.", "The formation energy is relative to bcc Cs, bcc Na, Pu's fitted energy and Cl₂'s fitted energy.", "Our list of phases has no other structure of this formula, so none was compared.", "The moments on plutonium are the spins alone, without the orbital moment, which opposes the spin and is usually as large or larger. The real moments on plutonium, and their order, may be quite different, or they may vanish. With five 5f electrons plutonium's real moment is about 1 μB at most, and with six it is zero, so a larger spin here doesn't mean a larger real moment.", "Plutonium has no stable isotope, so this crystal is radioactive.", "The formation energy isn't corrected for spin–orbit coupling.", "In our tests on NpO₂ and PuO₂, the gap in r²SCAN+U was 0.9 to 1.4 eV too narrow (against the measured gaps in McCleskey et al., J. Appl. Phys. 113, 013515, 2013).", "With spin–orbit coupling a gap in r²SCAN+U is usually too narrow, so it needn't be nearer the real one than the gap without.", "r²SCAN+U can choose the wrong magnetic order, or give one to a crystal that really has none."], "caution": "Some of these results are doubtful; see the notes after them.", "values": {"formation_energy_eV_per_atom": -2.367, "energy_above_hull_meV_per_atom": 0, "band_gap_eV": 2.06, "gap_is_direct": true, "least_direct_gap_eV": 2.06, "density_g_per_cm3": 3.82, "volume_Å3_per_atom": 32.39, "magnetic_order": "ferromagnetic", "kind_of_order_is_decided_in_this_method": false, "net_moment_μB_per_formula_unit": 5.0, "band_gap_with_spin_orbit_eV": 1.78, "dimensions_of_bonding": 3, "is_polar": false, "nearest_neighbours_Å": {"Pu–Cl": 2.71, "Na–Cl": 2.74, "Cs–Cl": 3.85}, "neighbours": {"Cs": "12 Cl at 3.85 Å [CsCl₁₂ cuboctahedron]", "Na": "6 Cl at 2.74 Å [NaCl₆ octahedron]", "Pu": "6 Cl at 2.71 Å [PuCl₆ octahedron]", "Cl": "1 Pu at 2.71 Å, 1 Na at 2.74 Å and 4 Cs at 3.85 Å"}, "lowest_mixture_of_other_formulas": [{"formula": "Cs3PuCl6", "space_group": "C2/c", "share_of_atoms": 0.667, "formation_energy_eV_per_atom": -2.399, "structure_is_by_analogy": true}, {"formula": "NaCl", "space_group": "Fm-3m", "share_of_atoms": 0.2, "formation_energy_eV_per_atom": -2.086, "structure_is_from": "the Materials Project"}, {"formula": "PuCl3", "space_group": "P6_3/m", "share_of_atoms": 0.133, "formation_energy_eV_per_atom": -2.461, "structure_is_from": "the Materials Project"}], "energy_above_that_mixture_meV_per_atom": -22}, "measured": ["Measured: formation enthalpy -548 kcal/mol (298 K).", "Measured: formation enthalpy -548 kcal/mol, or -2.38 eV/atom (298 K)."], "structure": {"cell": {"a": 10.902}, "sites": [["Cs", "8c", 0.25, 0.25, 0.25], ["Na", "4a", 0, 0, 0], ["Pu", "4b", 0.5, 0.5, 0.5], ["Cl", "24e", 0.2512, 0, 0]], "relaxed_in": "r²SCAN+U (U = 1 eV on Pu)", "before_relaxation": {"source": "a calculated one from the Alexandria database", "space_group": "Fm-3m", "cell": {"a": 11.024}, "sites": [["Cs", "8c", 0.25, 0.25, 0.25], ["Na", "4a", 0, 0, 0], ["Pu", "4b", 0.5, 0.5, 0.5], ["Cl", "24e", 0.254, 0, 0]]}}, "notes_on_the_results": {"notes": ["Through its 6 Cl, Na shares corners with 6 Pu. Through its 6 Cl, Pu shares corners with 6 Na. That count leaves out Cs.", "The relaxed crystal is itself among the listed phases, one built by analogy with a form of Cs₂NaUCl₆.", "The magnetic order is undecided, since the lowest states are too close to rank with confidence. The spins lie 7.7 Å or more apart and hardly couple, so they would be paramagnetic at all but the lowest temperatures.", "An order of the f orbitals strains the crystal by up to 0.2%, which is averaged out in the structure that is given.", "Occupations of the f shells' natural orbitals, out of 1 for each spin, with U = 1 eV on Pu: Pu, majority 1.00, 0.99 × 4, 0.07 × 2 and minority 0.04 × 3, 0.02 × 3, 0.00. These 5f orbitals are found without spin–orbit coupling, which would mix them, so the real states are combinations of them.", "The electrons with a U may settle in several states, and this is the lowest that a search found in this cell. The orbitals with a U have less symmetry than the starting structure, and the atoms were free to follow.", "The band gap is direct, at X. Both edges of the gap belong to the majority spin. The valence bands are as high at W, to within 0.01 eV."]}, "run_times": {"relaxation_and_ground_state": ["The learned potential PET-OMat, first guess at the structure, which DFT may not use (10 atoms): 11 s on 4 vCPUs (AMD EPYC).", "r²SCAN+U single point, 13 runs (spin-polarised): from 12 s (10 atoms, 3×3×3 k-mesh, light settings) to 60 s (20 atoms, 16 k-points, light settings) on 4 vCPUs (Intel Xeon), summing to 6.2 min.", "r²SCAN+U search for the lowest filling of the orbitals, 3 runs (10 atoms, 2×2×2 k-mesh, spin-polarised, light settings): 11 to 88 s each on 4 vCPUs (Intel Xeon), summing to 2.1 min.", "r²SCAN+U relaxation, 3 runs (10 atoms, 3×3×3 k-mesh, spin-polarised): from 63 s (4 steps) to 1.8 min (6 steps) on 4 vCPUs (Intel Xeon), summing to 4.3 min.", "r²SCAN+U relaxation, 4 runs (spin-polarised, 2 steps): from 14 s (10 atoms, 5×5×5 k-mesh) to 68 s (20 atoms, 64 k-points) on 16 vCPUs (AMD EPYC), summing to 2.5 min.", "r²SCAN+U single point with band energies, 2 runs (10 atoms, 128 k-points, spin-polarised): 15 s (bands at 45 k-points) and 16 s (bands at 43 k-points) on 16 vCPUs (AMD EPYC).", "r²SCAN+U single point with band energies (10 atoms, 3×3×3 k-mesh, bands at 16 k-points, spin-polarised): 39 s on 4 vCPUs (Intel Xeon).", "r²SCAN+U+SOC single point with band energies, 2 runs (10 atoms, 3×3×3 k-mesh): 45 s (bands at 16 k-points) and 88 s (with a search for the band edges over many further k-points) on 16 vCPUs (AMD EPYC).", "Together these used 2.3 vCPU-hours."]}}